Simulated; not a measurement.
{"formula": "Ba3ZrS5", "space_group": "I4/mcm", "property": "band gap under pressure", "method": {"name": "r²SCAN+rVV10, from cells of slightly less and more volume with the shape and atoms relaxed, at 0 K", "program": "dft", "known_error": "In our tests of r²SCAN on nine mostly stiff crystals without moments, the gap's dE/d ln V was on average 1.0 eV from the measured one and its dE/dP 7 meV per GPa, though a soft crystal's error per GPa can be many times that."}, "notes": ["The remaining notes are on the crystal's structure and ground state.", "The gap in r²SCAN+rVV10 is typically 20 to 30% too narrow, by our tests."], "values": {"gap_slope_with_pressure_meV_per_GPa": -38.5, "gap_slope_with_log_volume_eV": 1.58, "least_direct_gap_slope_with_log_volume_eV": 1.6, "hydrostatic_bulk_modulus_GPa": 40.9}, "structure": {"cell": {"a": 8.427, "c": 14.468}, "sites": [["Ba", "4a", 0, 0, 0.25], ["Ba", "8h", 0.1602, 0.6602, 0], ["Zr", "4b", 0, 0.5, 0.25], ["S", "4c", 0, 0, 0], ["S", "16l", 0.1566, 0.6566, 0.3514]], "relaxed_in": "r²SCAN+rVV10", "starting_structure": "a calculated one from the Alexandria database"}, "ground_state": {"method": "r²SCAN+rVV10", "program": "dft", "energy_above_hull_meV_per_atom": 63, "band_gap_eV": 1.81, "magnetic_order": "none"}, "notes_on_the_results": {"notes": ["With 2% less and more volume (steps of 0.02 in ln V), and the shape and atoms relaxed, the pressure changes by +0.85 and −0.78 GPa, which is a bulk modulus of 40.9 GPa. Each 1% of volume changes a by 0.41% and c by 0.19%.", "The r²SCAN+rVV10 gap changes by −30 meV when squeezed and by +33 meV when stretched, so dE/d ln V is 1.58 eV and dE/dP is −38.5 meV per GPa.", "The least direct gap changes by −29 meV when squeezed and by +35 meV when stretched, so its dE/d ln V is 1.60 eV and its dE/dP is −39.2 meV per GPa."]}, "run_times": {"this_property": ["r²SCAN+rVV10 relaxation in a fixed cell, 5 runs (18 atoms, 75 k-points): from 23 s (1 step) to 62 s (4 steps) on 16 vCPUs, summing to 3.5 min.", "r²SCAN+rVV10 single point with band energies, 3 runs (18 atoms, 16 k-points): from 16 s (bands at 17 k-points) to 26 s (bands at 22 k-points) on 16 vCPUs, summing to 59 s.", "Together these used 71 vCPU-minutes."]}}